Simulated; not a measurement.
{"title": "A matched pair for the selective deposition of Ru: Ru(acac)₂(CO)₂, with no inhibitor, on Ru(0001) and on HfO₂", "precursor": "Ru(acac)₂(CO)₂ [bis(acetylacetonato)dicarbonylruthenium]", "co-reactant": "H₂ [hydrogen]", "series": ["Selective deposition: each precursor, with no inhibitor, on two surfaces. The first is bare Ru(0001), and the second is amorphous HfO₂ with 6.7 OH per nm²", "Selective deposition: Ru(acac)₂(CO)₂ [bis(acetylacetonato)dicarbonylruthenium], with no inhibitor, on two surfaces. The first is bare Ru(0001), and the second is each member in turn"], "method": "Plane-wave PAW DFT, on periodic slabs. Learned potentials quenched any glass and proposed the poses and paths, and r²SCAN+rVV10 refined the lowest, so it gives the structures, bond lengths and charges. The other functionals' energies are single points on those structures, with hybrids only where the slab has a gap. A lower pose or path may exist, and only a few sorts of first reaction were searched.", "known_errors": "Such calculations failed our test of whether they predict a measured selectivity. A kinetic rule, which we fixed beforehand, turned their energies into a call of growth on one surface, on the other, or with no selectivity. It was right for 22 of 50 published cases (44%), where always saying “no selectivity” is right for 25. Of the 25 selective cases it got 6 and had 3 backwards, and it called 9 of the other 25 selective. Where all the functionals agreed it was right for 19 of 38. On 24 further cases it got 11, as does that same guess. This tests the slabs, the energies and that rule together, and says nothing of any one energy's accuracy. The simpler comparisons of rates that are given here weren't tested themselves, and neither they nor the methods' agreement should be read as a forecast of whether or where a film grows. Each surface is one small, ideal patch, which is taken to stay as it is. A rate is that of the most reactive site that was found, however scarce, so a face with few such sites can seem as reactive as one with many. Steps, grain boundaries, dirt, later reactions, the precursor's decomposition in the gas and the growth of nuclei are left out, so a ratio of first steps' rates isn't a film's selectivity. This method's transition states missed our check against measurements: r²SCAN+rVV10 put 18 of 19, mostly of small molecules on silicon and metals, lower against the gas than experiments do, and was off by 0.38 eV on average (76% of their mean size, or 3.7 decades in a rate at 250 °C), and rev-vdW-DF2 by 0.30 eV (59%). A second check judged r²SCAN+rVV10's mean errors by pass marks that we fixed beforehand. Its measurements are mostly of small molecules, and its desorptions mostly of weakly bound ones, near 200 K. The 55 free-energy barriers to desorption from metals were 22% off, mostly too high, which passes, but is no better than guessing one value for all (rev-vdW-DF2 was 30% off, mostly too low, and misses). Without Au and Ag r²SCAN+rVV10's error is 32%, which would miss. The 31 on bare oxides and graphite were 18% off, which passes (rev-vdW-DF2 was 29% off, and misses). The 20 prefactors of desorption were 1.5 decades off, mostly too high, which only just passes, but is no better than guessing one value for all. The 16 free-energy barriers to a first reaction on metals were 26% off, mostly too low, which misses (rev-vdW-DF2 was 26% off, mostly too low, and misses). The 14 free-energy barriers to a layer's decomposition on metals were 51% off, mostly too high, which misses, and is no better than guessing one value for all (rev-vdW-DF2 was 50% off, and misses). The worst was four times too high, in a perfect layer that left its fragments no free site, and 3 more layers gave no value. The 10 chances that a precursor reacts at a collision were 4.2 decades off, too high in 8, which misses, and is no better than guessing one value for all (rev-vdW-DF2 was 4.0 decades off, too high in 8, and misses). About half of those references are our estimates from the dose that saturates a face, whereas the calculation is for its best site. The 12 chances that H₂ or CH₄ reacts at a collision with a metal were 1.6 decades off, too high in 12, which passes (rev-vdW-DF2 was 1.0 decades off, too high in 10, and passes). The 43 full layers' densities were 27% off, which misses. On metals the outcome was right for 42 of 43 molecules that react on heating, and 18 of 27 that leave whole, which misses. Another 5 of its slowest cases hadn't ended. No rate was checked for a precursor of Mo, Ru or Hf, on a native oxide, or for any precursor on a layer.", "definitions": "Energies are electronic ones, in eV, with no zero-point term. A binding energy, a top and a reaction energy count from the surface and the molecule apart, and are negative where they lie lower. A reaction's top is its highest saddle, or what stands in for one, and its products may lie higher still. Its barrier is that top above the whole molecule's bound state, as it's given. No barrier was searched between that state and the gas or a path's start, so the desorption barrier is taken as the binding's size. A reaction's values are those of the site where its path was followed, and its product may lie lower at another. A table of the fastest reaction's rates takes each method's own fastest at each temperature. A star marks what is bound to the surface, and ·H a molecule or ligand that has taken up a hydrogen.", "rates": {"about": "Rates are by transition-state theory, from each named method's energies on r²SCAN+rVV10's structures, with a value for each temperature. The spread is the range of the methods' logarithms. rev-vdW-DF2 and optB88-vdW are close kin, so their agreement shows little. Gases are ideal, with their translation, rigid rotation, symmetry number and spin. Calculated vibrations are r²SCAN+rVV10's harmonic ones, of the whole molecule and of the surface's light atoms that it engages. A small imaginary one counts as real, and any under 50 cm⁻¹ is raised to that. Estimated vibrations come from a rule of ours, which turns a gas's rigid motions into soft vibrations and is fitted to calculated ones, so their prefactors are only typical ones. On 919 calculated states, most of them outside that fit, it misses the free energy's thermal part by 12% on average (about 13-fold in a rate at 280 °C), and by far more with bulky ligands, so it's shifted to match a like calculated state where there is one. Every site is taken to cover 0.2 nm², to match the calculated one, to ignore its neighbours and to trap each molecule that strikes it while it's empty. Desorption follows from that by detailed balance. “At once” marks a constant over kT/h, about 10¹³ s⁻¹, where this theory fails and no spread is given. A reaction's rate is how fast an unreacted site is converted for good, if that were its only reaction. A product can fall back until its by-product leaves, or until a further step uses it up, which is assumed to take a second. Only the time that a site spends unreacted is counted, so a rate can exceed that step's. An H atom that splits off an arriving molecule on a metal is assumed not to return. The rate includes the wait for a molecule, so it can't exceed the collisions, and methods that all reach that limit may still differ on the barrier. Tunnelling, other conformers and a weakly bound molecule's free gliding are left out, so the spread isn't the whole error. These are single steps on an ideal face, and not rates of growth.", "celsius": [150, 250, 350], "pressures_Pa": {"precursor": 10, "co-reactant": 100}}, "surfaces": {"Ru(0001)": {"is": "bare Ru(0001)", "work_function_eV": {"r²SCAN+rVV10": 5.14}}, "HfO₂": {"is": "amorphous HfO₂ with 6.7 OH per nm²", "note": "This is one patch of 1.2 nm² of one glass, whose sites differ from each other and from other patches'.", "slab's_band_edges_from_the_vacuum_eV": {"r²SCAN+rVV10": {"highest_filled": -5.68, "lowest_empty": -1.39}, "HSE06-D3(BJ)": {"highest_filled": -6.37, "lowest_empty": -1.07}}}}, "precursor_on_the_clean_surfaces": {"Ru(0001)": {"cell": "1.57 nm², 100 atoms before the gas, 3×3 k-points and 540 eV", "doubts": ["Some of these results are doubtful; see the notes after them."], "whole_molecule": {"held_by": "5 bonds between its C and the face's Ru, 3 bonds between its Ru and the face's Ru and 4 bonds between its O and the face's Ru", "shortest_distances_Å": {"its C to the face's Ru": 2.04, "its Ru to the face's Ru": 2.56, "its O to the face's Ru": 2.09}, "its_most_stretched_bond": "Ru–O, by 116%", "bader_charge_of_the_bound_molecule_e": -1.45, "binding_energy_eV": {"r²SCAN+rVV10": -4.32, "rev-vdW-DF2": -3.51, "optB88-vdW": -3.38, "spread": "0.94 eV (22%)"}, "vibrations": "calculated", "desorption": {"log10_prefactor_per_second_at_250_C": 20.9, "log10_rate_constant_per_second": {"r²SCAN+rVV10": [-31.3, -21.3, -14.5], "rev-vdW-DF2": [-21.7, -13.5, -8.0], "optB88-vdW": [-20.1, -12.2, -6.9], "spread": [11.2, 9.1, 7.6]}}}, "fastest_reaction_by_r²SCAN+rVV10_at_250_C": {"equation": "Ru(acac)₂(CO)₂ → C₁₂H₁₃O₆Ru* + H*, by C–H scission", "doubts": ["Some of these results are doubtful; see the notes after them."], "sort": "scission of one of its C–H bonds", "lengths_at_its_top_Å": {"C–H, parting": 1.4}, "bader_charge_of_the_gas's_atoms_at_its_end_e": -1.39, "reaction_energy_eV": {"r²SCAN+rVV10": -4.4, "rev-vdW-DF2": -3.51, "optB88-vdW": -3.37, "spread": "1.03 eV (23%)"}, "vibrations": "calculated and estimated", "log10_prefactor_per_second_at_250_C": 12.0, "notes_on_the_results": {"doubts": ["By r²SCAN+rVV10 at 250 °C its H could return within a second, so its rate holds only if that H is carried off.", "Its reaction energy is that of a lower form of the product, to which no way was calculated."]}}, "other_reactions": [{"equation": "Ru(acac)₂(CO)₂ → Ru(acac)₂(CO)* + CO*", "doubts": ["Some of these results are doubtful; see the notes after them."], "r²SCAN+rVV10": {"reaction_energy_eV": -4.27}, "notes_on_the_results": {"doubts": ["At 250 °C its product mostly falls back.", "Its reaction energy is that of a lower form of the product, to which no way was calculated."]}}, {"equation": "Ru(acac)₂(CO)₂ → Ru(acac)(CO)₂* + acac*", "doubts": ["Some of these results are doubtful; see the notes after them."], "r²SCAN+rVV10": {"reaction_energy_eV": -4.32}, "notes_on_the_results": {"doubts": ["At 250 °C its product mostly falls back.", "One of its bonds parts where no saddle was located, so its saddle is that of another stage.", "On its path the molecule comes near its periodic image, so the values include that contact.", "Its reaction energy is that of a lower form of the product, to which no way was calculated."]}}], "notes_on_the_results": {"doubts": ["The bound molecule has a bond far longer than in the gas (Ru–O, by 116%), so it's only loosely called whole. Its binding, and the barriers that count from it, are those of a molecule that has already opened or partly come apart."]}}, "HfO₂": {"cell": "2.39 nm², 210 atoms before the gas, 1×1 k-points and 540 eV", "doubts": ["Some of these results are doubtful; see the notes after them."], "whole_molecule": {"held_by": "2 hydrogen bonds between its O and the face's H", "shortest_distances_Å": {"its O to the face's H": 1.87}, "bader_charge_of_the_bound_molecule_e": 0.01, "binding_energy_eV": {"r²SCAN+rVV10": -1.41, "rev-vdW-DF2": -1.11, "optB88-vdW": -1.51, "HSE06-D3(BJ)": -1.63, "ωB97M-V": -1.54, "spread": "0.52 eV (37%)"}, "vibrations": "calculated", "desorption": {"log10_prefactor_per_second_at_250_C": 20.5, "log10_rate_constant_per_second": {"r²SCAN+rVV10": [4.8, 7.8, 9.9], "rev-vdW-DF2": [8.5, 10.8, 12.3], "optB88-vdW": [3.7, 6.9, 9.1], "HSE06-D3(BJ)": [2.3, 5.8, 8.1], "ωB97M-V": [3.4, 6.7, 8.9], "spread": [6.2, 5.0, 4.2]}}}, "fastest_reaction_by_r²SCAN+rVV10_at_250_C": {"equation": "O–H* + Ru(acac)₂(CO)₂ → O–Ru(acac)(CO)₂* + Hacac", "doubts": ["Its rate, and any one energy for its whole equation, let the by-product leave as the product takes its settled form, which has more bonds to the face. No barrier to that was searched for, so the rate is an upper limit."], "sort": "exchange of its acac with the face's O–H", "lengths_at_its_top_Å": {"O–H, parting": 0.99, "H–O, forming": 1.58, "Ru–O, forming": 2.59}, "reaction_energy_with_the_by_product_in_the_gas_eV": {"r²SCAN+rVV10": -0.23, "rev-vdW-DF2": -0.06, "optB88-vdW": -0.28, "HSE06-D3(BJ)": -0.39, "ωB97M-V": -0.25, "spread": "0.33 eV (143%)"}, "vibrations": "calculated", "log10_prefactor_per_second_at_250_C": 12.8}, "other_reactions": [{"equation": "Ru(acac)₂(CO)₂ → RuC₁₂H₁₄O₆*, with new covalent bonds", "doubts": ["Some of these results are doubtful; see the notes after them."], "r²SCAN+rVV10": {"reaction_energy_eV": -1.17}, "notes_on_the_results": {"doubts": ["At 250 °C its product mostly falls back.", "Its reaction energy is that of a lower form of the product, to which no way was calculated."]}}, {"equation": "Ru(acac)₂(CO)₂ → Ru(acac)(CO)₂* + acac*", "doubts": ["Some of these results are doubtful; see the notes after them."], "r²SCAN+rVV10": {"reaction_energy_eV": -1.39}, "notes_on_the_results": {"doubts": ["At 250 °C its product mostly falls back.", "Another proposed path, which might be lower, came to nothing in DFT.", "Its reaction energy is that of a lower form of the product, to which no way was calculated."]}}, {"equation": "Ru(acac)₂(CO)₂ → Ru(acac)₂(CO)* + CO", "r²SCAN+rVV10": {"reaction_energy_with_the_by_product_in_the_gas_eV": -0.05}}], "notes_on_the_results": {"doubts": ["D3's coefficients for Ru switch near these structures, by a step of about 0.14 eV for each such atom, so HSE06-D3(BJ)'s values are less sure."]}}}, "co_reactant_on_the_clean_surface": {"Ru(0001)": {"cell": "1.01 nm², 64 atoms before the gas, 3×3 k-points and 510 eV", "doubts": ["Some of these results are doubtful; see the notes after them."], "whole_molecule": {"held_by": "2 bonds between its H and the face's Ru", "shortest_distances_Å": {"its H to the face's Ru": 1.7}, "its_most_stretched_bond": "H–H, by 28%", "bader_charge_of_the_bound_molecule_e": -0.07, "binding_energy_eV": {"r²SCAN+rVV10": -0.68, "rev-vdW-DF2": -0.51, "optB88-vdW": -0.43, "spread": "0.25 eV (37%)"}, "vibrations": "calculated", "desorption": {"log10_prefactor_per_second_at_250_C": 14.7, "log10_rate_constant_per_second": {"r²SCAN+rVV10": [7.1, 8.5, 9.5], "rev-vdW-DF2": [9.1, 10.2], "optB88-vdW": [10.1, 11.0, 11.6]}}}, "fastest_reaction_by_r²SCAN+rVV10_at_250_C": {"equation": "H₂ → H* + H*", "doubts": ["Some of these results are doubtful; see the notes after them."], "sort": "scission of its H–H bond", "lengths_at_its_top_Å": {"H–H, parting": 1.17}, "bader_charge_of_the_gas's_atoms_at_its_end_e": -0.56, "barrier_eV": {"r²SCAN+rVV10": 0.02, "rev-vdW-DF2": 0.03, "optB88-vdW": 0.04, "spread": "0.02 eV"}, "top_eV": {"r²SCAN+rVV10": -0.66, "rev-vdW-DF2": -0.48, "optB88-vdW": -0.38, "spread": "0.28 eV (42%)"}, "reaction_energy_eV": {"r²SCAN+rVV10": -1.38, "rev-vdW-DF2": -1.17, "optB88-vdW": -1.04, "spread": "0.34 eV (25%)"}, "vibrations": "calculated", "notes_on_the_results": {"doubts": ["By r²SCAN+rVV10 at 250 °C its H could return within a second, so its rate holds only if that H is carried off."]}}, "log10_rate_of_the_fastest_reaction_per_site_per_second": {"r²SCAN+rVV10": [6.3, 6.2, 6.2], "rev-vdW-DF2": [6.3, 6.2, 6.2], "optB88-vdW": [6.3, 6.2, 6.2], "spread": [0.0, 0.0, 0.0]}, "notes_on_the_results": {"doubts": ["The bound molecule has a bond far longer than in the gas (H–H, by 28%), so it's only loosely called whole."]}}}, "co_reactant_on_what_the_precursor_leaves_at_250_C": {"HfO₂": {"the_fragment": "It's the product of O–H* + Ru(acac)₂(CO)₂ → O–Ru(acac)(CO)₂* + Hacac. The fragment is taken as given. By r²SCAN+rVV10 at 250 °C and 10 Pa it forms at 10^-3.1 s⁻¹ for each site. That first reaction has doubts of its own. An atom that is called the face's may be the fragment's.", "cell": "2.39 nm², 228 atoms before the gas, 1×1 k-points and 540 eV", "whole_molecule": {"held_by": "no bond or hydrogen bond, going by distances", "shortest_distances_Å": {"its H to the face's Hf": 3.36}, "bader_charge_of_the_bound_molecule_e": 0.0, "binding_energy_eV": {"r²SCAN+rVV10": -0.08, "rev-vdW-DF2": -0.08, "optB88-vdW": -0.09, "HSE06-D3(BJ)": -0.1, "ωB97M-V": -0.09, "spread": "0.02 eV"}, "vibrations": "calculated", "desorption": {"log10_prefactor_per_second_at_250_C": 12.8, "log10_rate_constant_per_second": {"r²SCAN+rVV10": ["at once", 13.0, 12.9], "rev-vdW-DF2": ["at once", 13.0, 13.0], "optB88-vdW": [12.9, 12.9, 12.9], "HSE06-D3(BJ)": [12.7, 12.8, 12.8], "ωB97M-V": [12.9, 12.9, 12.9], "spread": [null, 0.2, 0.2]}}}, "fastest_reaction_by_r²SCAN+rVV10_at_250_C": {"equation": "Ru(acac)(CO)₂* + H₂ → RuH(CO)₂* + Hacac", "doubts": ["Where a top has no imaginary vibration, its softest one is taken as the reaction's.", "Some of these results are doubtful; see the notes after them."], "sort": "transfer of its hydrogen to the fragment's acac", "lengths_at_its_top_Å": {"H–H, parting": 1.02, "H–O, forming": 1.16, "Ru–H, forming": 1.7}, "barrier_eV": {"r²SCAN+rVV10": 1.72, "rev-vdW-DF2": 1.73, "optB88-vdW": 1.79, "HSE06-D3(BJ)": 1.65, "ωB97M-V": 1.77, "spread": "0.14 eV (8%)"}, "top_eV": {"r²SCAN+rVV10": 1.64, "rev-vdW-DF2": 1.65, "optB88-vdW": 1.7, "HSE06-D3(BJ)": 1.55, "ωB97M-V": 1.69, "spread": "0.15 eV (9%)"}, "vibrations": "calculated", "log10_prefactor_per_second_at_250_C": 10.1, "notes_on_the_results": {"doubts": ["Its top has no imaginary vibration among the atoms that were moved, so it's very flat, or needs more of the face to move."]}}}}, "comparison": {"about": "These are calculated steps on ideal slabs, and no forecast of whether or where a film grows, even where the methods agree. A rule that we built on such steps called 22 of 50 published cases of selective deposition rightly (44%), where always saying “no selectivity” gets 25. What follows comes from the same states as the rates above. The precursor's uptake is how often an empty site gains it for at least a second. Where the bound molecule stays that long, every collision is assumed to count, less any that a calculated saddle before that state turns back. Otherwise it's the collisions times the chance of its likeliest reaction that leaves its central atom there. It has a range where a product can fall back or carry that atom off, or where the whole molecule, if it ignored its neighbours, would fill most sites but leaves within a second, as the further step that uses that state up takes a second or no time. Where r²SCAN+rVV10 has a by-product leave within that second, its calculated exit is the further step, and gives no range.", "log10_of_the_precursor's_uptake_on_Ru(0001)_over_that_on_HfO₂": {"r²SCAN+rVV10": [7.1, 7.2, 7.3], "rev-vdW-DF2": [9.7, 9.4, 9.1], "optB88-vdW": ["0.0 to 5.7", 6.1, 6.3], "spread": [9.7, 3.3, 2.8]}, "at_250_C": "By r²SCAN+rVV10, on Ru(0001) the precursor binds by 4.3 eV and stays, and is assumed to be taken up at every collision, which is an upper limit, as any barrier on its way in is left out. On Ru(0001) its bound state already has a bond far longer than in the gas, and so is partly reacted. On HfO₂ the precursor is taken up by reacting (O–H* + Ru(acac)₂(CO)₂ → O–Ru(acac)(CO)₂* + Hacac), at about 10^-3 s⁻¹. On HfO₂ part of that reaction's way has no calculated top, so the rate may be too high. Its calculated uptake is at least tenfold faster on Ru(0001) by all 3 methods."}}